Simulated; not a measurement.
{"formula": "VTe2", "space_group": "C2/m", "property": "phonon spectrum", "method": {"name": "harmonic phonons by finite displacements in r²SCAN+rVV10", "program": "Our DFT code for the forces and phonopy 4.13 for the interpolation, with our own scripts for the force constants and sums", "known_error": "In our tests of r²SCAN, 11 of 136 crystals with a measured structure had an imaginary mode, and in 7 crystals whose lowest mode was at 20i to 73i cm⁻¹, VASP's lay within 9 cm⁻¹ of it."}, "notes": ["The force constants are from frozen waves at 14 distinct wavevectors, on a superlattice that is at least 13 Å across.", "The electrons are smeared by 0.15 eV, which weakens any anomaly that comes from the Fermi surface.", "The zone's boundary is listed only where a wave doubles the cell.", "The k-points can move a metal's low modes far: in our tests a denser mesh raised one by half in one metal, and made a large imaginary one real in another.", "The dispersion's lines are in the reciprocal axes of the conventional cell, and run from Γ up to the wave that doubles the primitive cell. A point with * is interpolated, which is least sure for the lowest branches, and can make a real mode imaginary.", "A negative frequency is an imaginary one.", "Wavevectors q are in the reciprocal axes of the conventional cell.", "The values leave out spin–orbit coupling.", "The remaining notes are on the crystal's structure and ground state.", "A crystal with this formula and space group has been made, but this one began from another, predicted structure, and needn't have the same arrangement of atoms.", "r²SCAN+rVV10 can give a metal moments that are too large, or that the real one lacks, and can choose the wrong order.", "r²SCAN's large moments on V made several metals' volumes over 5% too large in our tests."], "caution": "Some of these results are doubtful; see the notes after them.", "values": {"has_imaginary_modes": true, "most_imaginary_frequency_cm-1": -97, "most_imaginary_at": "q = (0, 1/2, 1/2)", "highest_frequency_cm-1": 278, "optical_frequencies_at_gamma_cm-1": [70, 82, 100, 103, 104, 111, 112, 132, 148, 190, 191, 218, 219, 265, 275], "frequencies_at_zone_boundary_cm-1": {"q = (1/2, 1/2, 1/2)": [-82, -82, 76, 83, 103, 105, 111, 113, 123, 124, 136, 140, 164, 168, 205, 205, 246, 249], "q = (1, 0, 0)": [24, 29, 45, 83, 89, 96, 98, 101, 108, 111, 127, 136, 186, 191, 217, 220, 260, 278], "q = (0, 0, 1/2)": [40, 44, 52, 55, 75, 80, 101, 105, 108, 108, 132, 145, 191, 192, 225, 232, 256, 271], "q = (1/2, 1/2, 0)": [41, 50, 79, 84, 100, 101, 104, 106, 128, 132, 135, 136, 191, 193, 214, 215, 254, 254], "q = (1, 0, 1/2)": [51, 55, 60, 64, 79, 80, 99, 102, 103, 107, 128, 143, 189, 190, 225, 230, 257, 272]}, "dispersion_cm-1": {"(ζ, 0, 0)": {"ζ = 0": [0, 0, 0, 70, 82, 100, 103, 104, 111, 112, 132, 148, 190, 191, 218, 219, 265, 275], "ζ = 1/4*": [8, 11, 16, 72, 83, 100, 102, 103, 110, 112, 131, 147, 189, 191, 218, 219, 264, 276], "ζ = 1/2": [16, 20, 30, 77, 85, 99, 100, 102, 110, 112, 129, 143, 188, 191, 218, 220, 263, 276], "ζ = 3/4*": [22, 27, 41, 81, 88, 97, 98, 101, 108, 111, 128, 138, 187, 191, 217, 220, 261, 278], "ζ = 1": [24, 29, 45, 83, 89, 96, 98, 101, 108, 111, 127, 136, 186, 191, 217, 220, 260, 278]}, "(0, ζ, 0)": {"ζ = 0": [0, 0, 0, 70, 82, 100, 103, 104, 111, 112, 132, 148, 190, 191, 218, 219, 265, 275], "ζ = 1/4*": [39, 57, 71, 78, 84, 94, 107, 108, 118, 122, 122, 128, 183, 195, 216, 226, 245, 268], "ζ = 1/2": [47, 48, 80, 82, 97, 103, 104, 105, 129, 131, 136, 136, 191, 193, 214, 215, 254, 255], "ζ = 3/4*": [47, 55, 56, 63, 82, 92, 106, 111, 121, 122, 125, 128, 186, 196, 217, 226, 247, 267], "ζ = 1": [24, 29, 45, 83, 89, 96, 98, 101, 108, 111, 127, 136, 186, 191, 217, 220, 260, 278]}, "(0, 0, ζ)": {"ζ = 0": [0, 0, 0, 70, 82, 100, 103, 104, 111, 112, 132, 148, 190, 191, 218, 219, 265, 275], "ζ = 1/8*": [10, 14, 24, 69, 80, 99, 100, 103, 108, 117, 130, 148, 190, 191, 219, 221, 264, 275], "ζ = 1/4*": [20, 28, 46, 64, 73, 91, 101, 104, 108, 117, 129, 147, 190, 192, 221, 225, 262, 273], "ζ = 3/8*": [32, 41, 53, 64, 65, 85, 101, 105, 107, 111, 131, 146, 191, 192, 224, 230, 258, 272], "ζ = 1/2": [40, 44, 52, 55, 75, 80, 101, 105, 108, 108, 132, 145, 191, 192, 225, 232, 256, 271]}}, "density_of_states": {"bin_width_cm-1": 20, "percent_of_modes": [1, 3, 7, 9, 11, 18, 16, 1, 2, 9, 5, 6, 7, 4], "percent_imaginary": 1.4}, "mean_frequency_cm-1": null, "zero_point_energy_meV_per_atom": null, "vibrational_entropy_J_per_K_mol_atoms": null, "isochoric_heat_capacity_J_per_K_mol_atoms": null}, "structure": {"cell": {"a": 14.318, "b": 3.63, "c": 6.629, "beta": 115.93}, "sites": [["V", "4i", 0.2459, 0, 0.2815], ["Te", "4i", 0.1384, 0, 0.8185], ["Te", "4i", 0.3906, 0, 0.707]], "relaxed_in": "r²SCAN+rVV10", "starting_structure": "a calculated one from the Alexandria database"}, "ground_state": {"method": "r²SCAN+rVV10", "program": "our DFT code", "energy_above_hull_meV_per_atom": 85, "magnetic_order": "ferromagnetic", "kind_of_order_is_decided_in_this_method": false}, "notes_on_the_results": {"notes": ["The imaginary modes weren't calculated again with more k-points, although too few can make one where the bands are steep.", "There are imaginary modes at 2 of the 14 wavevectors that were calculated. The lowest calculated mode is 97i cm⁻¹ at q = (0, 1/2, 1/2). It has 65% of its kinetic energy on V and 35% on Te. V moves furthest. So in r²SCAN the crystal would distort at 0 K, but that functional can invent such a mode in a magnetic metal. In our test it gave a stable ferromagnet (hcp Co) a mode of about 250i cm⁻¹ in two codes, where PBEsol has a real one at 266 cm⁻¹.", "The sums over the modes don't count as values, since they need every mode to be real. With every imaginary mode, which is 1.4% of all, taken as a real one of the same size, the sums over the zone give a mean frequency of 136 cm⁻¹, a zero-point energy of 25.4 meV per atom, and at 298 K an entropy of 39.5 and a heat capacity of 23.9 J/(K·mol of atoms). The lowest gap in the spectrum runs from 148 to 163 cm⁻¹.", "The forces are those of its calculated ferromagnetic order at 0 K.", "The remaining notes are on the crystal's structure and ground state.", "The crystal lies 85 meV per atom above another structure of this formula, one built by analogy with a form of MnTe₂, in space group Pa-3.", "The magnetic order is undecided, since the lowest states are too close to rank with confidence."]}, "run_times": {"this_property": ["Our DFT code, r²SCAN+rVV10 single point, 107 runs (spin-polarised): from 16 s (6 atoms, 640 k-points) to 27 min (24 atoms, 160 k-points) on 16 vCPUs (Intel Xeon), summing to 8.6 h.", "phonopy, phonon spectrum and thermal properties from given force constants (6 atoms): 2 s on 4 vCPUs (AMD EPYC).", "phonopy, phonon density of states from given force constants (6 atoms): 1 s on 4 vCPUs (AMD EPYC).", "phonopy, phonon dispersion from given force constants (6 atoms): 1 s on 4 vCPUs (AMD EPYC).", "Together these used 137 vCPU-hours."]}}